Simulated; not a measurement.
{"formula": "Pb2AlSnS5", "space_group": "Cmc2_1", "property": "plasma frequency and Fermi velocity", "method": {"name": "r²SCAN", "program": "The DFT code and BoltzTraP2 26.3.1", "known_error": "In our tests on 28 metals, its plasma frequencies missed the measured ones by 13% in the median and were mostly too high, most of all in the magnets Fe and FeSn, at 1.7 and 2.6 times the measured."}, "notes": ["BoltzTraP2 interpolated the bands from 106 irreducible k-points. The sums over the Fermi surface are at 300 K, without spin–orbit coupling. The plasma frequency is Drude's, unscreened. All electrons are taken to have one mean free path λ, which isn't calculated. Correlations that make electrons heavier are left out."], "values": {"plasma_frequency_eV": 1.77, "rms_fermi_velocity_1e5_m_per_s": 3.16, "resistivity_times_mean_free_path_1e-16_ohm_m2": 53.9, "lowest_plasma_frequency_eV": 1.56, "highest_plasma_frequency_eV": 2.12, "resistivity_times_mean_free_path_along_best_axis_1e-16_ohm_m2": 39.6, "resistivity_times_mean_free_path_along_worst_axis_1e-16_ohm_m2": 65.9}, "structure": {"cell": {"a": 3.818, "b": 17.488, "c": 12.746}, "sites": [["Pb", "4a", 0, 0.1194, 0], ["Pb", "4a", 0, 0.127, 0.3483], ["Al", "4a", 0, 0.4481, 0.2426], ["Sn", "4a", 0, 0.2051, 0.6418], ["S", "4a", 0, 0.0367, 0.6431], ["S", "4a", 0, 0.2891, 0.9965], ["S", "4a", 0, 0.3225, 0.291], ["S", "4a", 0, 0.3531, 0.6597], ["S", "4a", 0, 0.4891, 0.8935]], "relaxed_in": "r²SCAN", "starting_structure": "a calculated one from the Alexandria database"}, "ground_state": {"method": "r²SCAN", "program": "dft", "energy_above_hull_meV_per_atom": 55, "magnetic_order": "none"}, "notes_on_the_results": {"notes": ["The plasma frequency is 2.12 eV along a, 1.56 along c and 1.56 along b, with a root mean square of 1.77. On their own k-mesh, these sums have 0.28 states per eV and atom at the Fermi level.", "The resistivity times λ is 39.6 × 10⁻¹⁶ Ω m² along a, 65.8 along b and 65.9 along c, with a harmonic mean of 53.9."]}, "run_times": {"this_property": ["r²SCAN single point with band energies, 3 runs (18 atoms, 120 k-points): from 11 s (bands at 48 k-points) to 28 s (bands at 320 k-points) on 16 vCPUs, summing to 64 s.", "BoltzTraP2, band interpolation and Boltzmann transport, 2 runs (18 atoms, 2 bands): 3 s (48 irreducible k-points) and 3 s (106 irreducible k-points) on 4 vCPUs (AMD EPYC).", "Together these used 17 vCPU-minutes."]}}